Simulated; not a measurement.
{"formula": "YAuGe", "space_group": "P6_3mc", "property": "relaxed structure and ground state", "method": {"name": "rev-vdW-DF2", "program": "VASP 6.6.1", "in_general": "The crystal is relaxed with density functional theory in VASP, a plane-wave PAW code, using rev-vdW-DF2, a nonlocal van der Waals functional, with spin. DFT starts from a learned potential's guess (PET-MAD or PET-OMat) where that lies near the starting structure, and from the starting structure too where the guess goes far. A few collinear magnetic orders are tried wherever a moment survives, and the relaxation keeps the starting symmetry unless such an order lowers it. All this is at 0 K, for perfectly ordered crystals, without zero-point energy, spin–orbit coupling or a Hubbard U. VASP gives the energies, forces and stresses, and our own optimiser moves the atoms and the cell, with the stress corrected for the finite cutoff."}, "values": {"volume_Å3_per_atom": 20.8, "density_g_per_cm3": 9.54, "formation_energy_eV_per_atom": -0.881, "band_gap_eV": 0.0, "magnetic_order": "none"}, "structure": {"cell": {"a": 4.445, "c": 7.296}, "sites": [["Y", "2a", 0, 0, 0], ["Au", "2b", "1/3", "2/3", 0.2143], ["Ge", "2b", "1/3", "2/3", 0.7924]], "relaxed_in": "rev-vdW-DF2", "starting_structure": "a measured one from the Crystallography Open Database", "before_relaxation": {"space_group": "P6_3mc", "cell": {"a": 4.41, "c": 7.309}, "sites": [["Y", "2a", 0, 0, 0], ["Au", "2b", "1/3", "2/3", 0.2159], ["Ge", "2b", "1/3", "2/3", 0.7909]]}}, "measured": ["Measured at an unlisted temperature: a = 4.410 Å and c = 7.309 Å (Schnelle et al., Journal of Physics Condensed Matter, 1997; COD 1510171). The relaxed volume is 1.4% larger. In the measured cell, the relaxed fractional coordinates put every atom within 0.02 Å of its measured place."], "notes_on_the_results": {"notes": ["Relaxed YAuGe: space group P6_3mc, 6 atoms in the primitive cell, 20.80 Å³ per atom, 9.54 g/cm³", "Neighbours: Y has 6 Ge (3 at 2.98 and 3 at 3.34 Å), 6 Au (3 at 3.00 and 3 at 3.31 Å) and 2 Y at 3.65 Å. Au has 4 Ge (3 at 2.63 and 1 at 3.08 Å) and 6 Y (3 at 3.00 and 3 at 3.31 Å). Ge has 4 Au (3 at 2.63 and 1 at 3.08 Å) and 6 Y (3 at 2.98 and 3 at 3.34 Å).", "Formation energy: −0.881 eV per atom, from hcp Y (space group P6_3/mmc), fcc Au (space group Fm-3m) and Ge (space group Fd-3m).", "Magnetism: no moments. No lower state came from starting with parallel spins.", "Band gap (rev-vdW-DF2): none, as the valence and conduction bands overlap, by at least 0.42 eV. The density of states at the Fermi level, averaged over about 0.1 eV, is 0.15 per eV per atom."]}, "run_times": {"this_calculation": ["VASP, rev-vdW-DF2 single point, 4 runs (6 atoms): from 36 s (245 k-points, light settings) to 83 s (486 k-points) on 16 vCPUs (AMD EPYC), summing to 3.7 min.", "The learned potential PET-OMat, finite-difference Hessian to precondition DFT's relaxation (6 atoms): 7 s on 4 vCPUs (Intel Xeon).", "VASP, rev-vdW-DF2 relaxation (6 atoms, 196 k-points, 5 steps): 2.4 min on 16 vCPUs (AMD EPYC).", "VASP, rev-vdW-DF2 single point with band energies (6 atoms, 486 k-points, bands at 335 k-points): 3.7 min on 16 vCPUs (AMD EPYC).", "Together these used 2.6 vCPU-hours."]}}